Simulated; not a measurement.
{"formula": "IrGa", "space_group": "Pm-3m", "property": "pair of antisites", "of": {"defect": "Ga and Ir on each other's sites", "charge": 0}, "method": {"name": "r²SCAN supercell, relaxed in a fixed cell", "program": "dft", "known_error": "It wasn't checked against measurement; in our tests larger cells changed it by up to 0.52 eV, and may change it by more where the two atoms aren't neighbours or leave their sites."}, "notes": ["Two nearby atoms of unlike elements, from among Ga and Ir, were exchanged in a supercell of 64 atoms that repeats every 10.5 Å, and all atoms were relaxed in the fixed cell.", "The values leave out spin–orbit coupling.", "The remaining notes are on the crystal's structure and ground state.", "A real form can lie above another if it is made at high pressure or temperature. DFT can also misrank two forms, as r²SCAN puts rutile above anatase, and hcp Co above bcc."], "values": {"energy_to_exchange_two_nearby_atoms_eV": 2.38}, "structure": {"cell": {"a": 3.026}, "sites": [["Ir", "1a", 0, 0, 0], ["Ga", "1b", 0.5, 0.5, 0.5]], "relaxed_in": "r²SCAN", "starting_structure": "a measured one from the Crystallography Open Database"}, "ground_state": {"method": "r²SCAN", "program": "dft", "energy_above_hull_meV_per_atom": 11, "magnetic_order": "none"}, "notes_on_the_results": {"notes": ["The pair is Ga–Ir (2.62 Å), whose exchange takes 2.38 eV.", "The mean distance to the atoms that were nearest to each site goes from 2.62 to 2.80 Å with Ir on Ga's site (1 Ga and 7 Ir, which end at 2.41 to 3.15 Å) and from 2.62 to 2.61 Å with Ga on Ir's site (1 Ir and 7 Ga, which end at 2.41 to 2.72 Å). Those atoms are each site's nearest before the swap, and needn't be so afterwards. The distances that shorten by 0.4 Å or more, to under 3.6 Å, are 3 Ga–Ir from 3.03 to 2.58 Å. One Ir atom moves by 0.6 Å.", "The final run's finer k-points raised the swap's energy by 0.09 eV, which is included. A learned potential (PET-OMat) gave DFT its first guess, and found no other low minimum by pushing the atoms around this pair, leaving aside any in which it goes back.", "The remaining notes are on the crystal's structure and ground state.", "The crystal lies 11 meV per atom above another structure of this formula, one built by analogy with a form of ZrIr, in space group C2/m."]}, "run_times": {"this_property": ["The learned potential PET-OMat, relaxations of a supercell with an antisite pair (64 atoms, 1 defect position): 48 s on 16 vCPUs (Intel Xeon).", "r²SCAN relaxation in a fixed cell, 2 runs (64 atoms, 3×3×3 k-mesh): 34 s (4 steps) and 92 s (5 steps) on 16 vCPUs.", "r²SCAN single point, 3 runs (64 atoms): from 87 s (3×3×3 k-mesh, spin-polarised) to 3.9 min (6×6×6 k-mesh) on 16 vCPUs (Intel Xeon), summing to 8.1 min.", "r²SCAN single point, 2 runs (2 atoms): 5 s (864 k-points) and 7 s (6,912 k-points) on 4 vCPUs (Intel Xeon).", "Together these used 3.0 vCPU-hours.", "Its runs, timed or not, include those on the perfect crystal."]}}